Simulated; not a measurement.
{"material": "amorphous SiO₂/largely crystalline HfO₂ with an oxide layer of 75% Be and 25% Mg", "family": "dipole layers between amorphous silica and largely crystalline hafnia", "design": {"dopant": "Be", "codopant": "Mg", "share": 25}, "added_cations_1e14_per_cm2": {"Be": 5.44, "Mg": 1.81}, "method": "Learned potentials made this structure. NEP89 quenched the two films, and PET-MAD relaxed them, and then, with every mass set to 25 u, melted the middle of the stack at 5000 K, held it at 3200 K for 4.5 ps, cooled it to 1400 K in 9 ps and then to 100 K, and relaxed it. r²SCAN at 500 eV (PAW, Γ point, dipole correction) then relaxed it for up to 12 steps, towards 0.12 eV/Å. Atoms tagged 0 stayed where the potentials put them, and those tagged 2 moved as one body. The undoped stacks' and crystalline oxides' values were calculated beforehand in the DFT code, with the same PAW files. A threshold shift is the vacuum step of a blank, which is the same stack with a layer of HfO₂, less this stack's.", "check_against_measurements": "This method missed its check: for six elements, differences between mean shifts were 0.32 V off, where 0.25 was allowed and predicting no change gives 0.44. That supports a large change's direction, and not its size. The other quantities are unchecked. No measured shift was compared for Be.", "limits": "There is no silicon channel, gate metal or fixed charge, and the layer was put at the interface by hand. The potentials have no explicit long-range electrostatics. PET-MAD's energies favour large dipoles more than r²SCAN's do, so it probably exaggerates differences between layers. The slab's free faces can set its gap. The melt's height is fixed by an assumed volume for each oxide, which the added thickness mostly repeats.", "note": "This is one small glass. Its step scatters from glass to glass by 0.6 to 1.2 V, depending on the layer, so only the mean of many is a prediction. A state's shares are as the DFT code divides it among the atoms, and another division would give other shares.", "zero_of_the_shifts": "The blank only adds HfO₂ to HfO₂, which should shift nothing, yet its vacuum step lies 0.26 ± 0.05 V from that of the stack with no layer, for an unknown cause. So the zero of these shifts is unsure by about that much, and those from the blank were mostly more negative than the measured ones.", "threshold_shift_of_all_cells_V": {"mean": 0.016, "standard_error": 0.08, "cells": 127, "mean_from_the_stack_with_no_layer": 0.277}, "r2SCAN": {"vacuum_step_hafnia_less_silica_eV": -2.914, "slab_gap_eV": 2.692, "highest_filled_state_shares": {"Si": 0.04, "O": 0.94, "Hf": 0.0, "Be": 0.02, "Mg": 0.0}, "lowest_empty_state_shares": {"Si": 0.0, "O": 0.4, "Hf": 0.6, "Be": 0.0, "Mg": 0.0}, "threshold_shift_V": 0.772, "largest_force_left_eV_per_angstrom": 0.137, "dopants": {"Be": {"effective_coordination_number": 3.19, "oxygen_bond_angstrom": 1.572, "share_of_its_oxygens_on_Si": 0.5, "share_of_its_oxygens_on_Hf": 0.61}, "Mg": {"effective_coordination_number": 4.47, "oxygen_bond_angstrom": 2.076, "share_of_its_oxygens_on_Si": 0.55, "share_of_its_oxygens_on_Hf": 0.55}}, "Si_O_Si_bridges": 41, "oxygens_on_one_Si": 13, "O_O_bonds": 0}, "structure_from_the_learned_potentials": {"cell_angstrom": [10.5, 10.5, 28.0], "elements": "Si Si O O O Si O Si Si O O Si O O Si O O O O O O Si O O Si Si Si Si O O O Si O O O O Si O Si O O O O O Si O O O Si O O Si O Si O O Si O O O Si O Si O O O O O Si O Si O Hf O Hf O O O O O O O O O Hf Hf Hf Hf O O O O O O O Hf Hf Hf O O O O O Hf Hf O O O O Hf O Hf O O O Hf O Hf Hf O Hf O O Hf O O O O Hf Hf Hf O Hf O O O O O Hf O Hf O O O O Be Be Mg Be O O Be O Mg Be O O O O Be", "tags": "1101001110111000010010110100001001100010000000110111110001011111001110111111111111212121212221121122212222212222121221221212122121211121211112221111111111111111", "positions_angstrom": [[9.645, 2.72, 12.646], [5.881, 7.609, 9.729], [6.332, 1.3, 5.397], [5.96, 0.921, 13.026], [5.314, 8.679, 8.604], [4.929, 1.329, 6.251], [7.118, 0.081, 10.785], [7.556, 3.998, 10.757], [10.371, 6.769, 13.024], [9.841, 3.925, 7.124], [6.668, 2.649, 11.06], [8.705, 0.062, 13.773], [0.41, 2.309, 11.746], [1.359, 10.039, 5.644], [8.41, 9.022, 7.591], [3.289, 8.158, 5.824], [5.456, 6.79, 6.62], [8.806, 3.834, 11.849], [3.045, 9.826, 7.837], [9.927, 9.384, 7.162], [4.568, 6.66, 10.199], [8.284, 3.799, 7.586], [1.691, 0.706, 10.24], [0.883, 8.037, 12.893], [10.483, 0.13, 6.289], [2.286, 5.44, 11.925], [7.74, 1.018, 6.171], [6.879, 6.454, 7.315], [4.402, 2.863, 6.331], [0.426, 1.409, 7.159], [9.525, 0.941, 9.97], [3.821, 6.833, 6.603], [3.861, 0.31, 5.56], [5.367, 9.841, 15.144], [8.476, 1.367, 12.666], [8.003, 7.577, 6.986], [0.567, 2.962, 7.55], [3.082, 6.84, 8.081], [0.396, 1.686, 10.209], [7.867, 2.301, 7.158], [8.279, 9.181, 9.183], [9.19, 0.723, 5.418], [6.716, 6.516, 8.934], [3.444, 5.372, 5.976], [4.472, 10.071, 8.61], [1.948, 3.514, 6.976], [6.53, 7.972, 11.179], [4.196, 0.095, 10.121], [2.856, 9.693, 6.206], [10.107, 2.783, 14.177], [3.179, 1.566, 12.27], [3.48, 5.823, 9.259], [6.654, 5.184, 11.258], [6.091, 0.727, 14.619], [8.104, 3.951, 9.178], [0.556, 2.949, 9.168], [3.469, 4.04, 6.926], [8.995, 7.035, 12.171], [7.447, 10.14, 6.953], [6.628, 7.008, 13.488], [6.93, 1.258, 11.766], [2.858, 9.448, 11.95], [2.492, 8.259, 12.964], [3.143, 6.788, 12.458], [3.98, 4.497, 8.431], [5.157, 0.792, 7.784], [2.303, 5.482, 10.294], [10.007, 6.507, 14.559], [2.98, 0.402, 11.189], [7.414, 4.981, 6.89], [7.6, 7.822, 12.413], [0.746, 5.515, 12.414], [7.624, 6.598, 18.46], [8.108, 5.676, 16.604], [7.527, 1.485, 18.512], [2.905, 0.518, 15.046], [9.042, 0.083, 18.28], [5.999, 5.273, 18.334], [5.181, 7.155, 16.486], [9.345, 7.93, 18.948], [5.709, 7.824, 18.916], [7.567, 2.902, 17.022], [2.292, 9.549, 22.594], [0.439, 2.643, 16.83], [2.289, 2.865, 21.069], [2.196, 3.85, 17.286], [5.789, 8.114, 21.075], [0.978, 1.359, 15.081], [4.04, 6.71, 20.589], [9.318, 5.342, 18.755], [9.291, 9.545, 22.599], [7.539, 9.232, 20.782], [2.289, 1.488, 22.541], [8.059, 9.238, 13.105], [10.239, 0.052, 14.14], [4.042, 0.199, 22.166], [0.667, 6.553, 18.499], [9.303, 4.026, 17.256], [2.29, 6.739, 22.544], [0.54, 9.232, 20.779], [0.543, 6.711, 20.588], [9.334, 2.639, 18.896], [0.54, 3.982, 20.776], [5.79, 2.865, 21.069], [7.541, 0.198, 22.167], [2.287, 4.297, 22.596], [7.538, 6.712, 20.588], [0.675, 7.674, 16.835], [4.039, 1.461, 20.585], [7.54, 5.448, 22.168], [0.542, 1.46, 20.583], [9.29, 2.864, 21.069], [6.014, 0.161, 18.264], [5.791, 4.293, 22.598], [3.694, 2.297, 17.01], [4.039, 5.449, 22.17], [7.541, 1.46, 20.584], [5.688, 9.042, 17.111], [0.541, 5.448, 22.167], [9.29, 6.735, 22.542], [0.47, 1.177, 18.423], [4.04, 3.983, 20.781], [2.396, 7.753, 18.862], [9.29, 8.114, 21.073], [2.106, 0.087, 18.926], [4.043, 9.235, 20.778], [9.29, 1.484, 22.537], [0.539, 5.186, 16.752], [2.291, 8.115, 21.072], [3.874, 0.925, 18.536], [0.541, 0.199, 22.165], [2.535, 2.847, 14.691], [4.172, 6.334, 18.422], [2.126, 2.619, 18.906], [5.789, 9.543, 22.603], [5.689, 2.579, 18.866], [9.291, 4.295, 22.596], [3.912, 4.855, 16.956], [5.52, 3.549, 16.923], [5.955, 4.597, 15.232], [6.639, 6.321, 15.375], [5.791, 1.483, 22.536], [7.541, 3.983, 20.779], [5.787, 6.734, 22.544], [3.829, 9.716, 17.315], [3.646, 1.87, 15.363], [3.709, 9.74, 14.955], [1.933, 9.154, 17.416], [8.38, 10.452, 9.943], [3.098, 8.476, 14.424], [7.681, 0.513, 14.988], [2.947, 2.859, 13.063], [0.813, 0.174, 16.711], [5.175, 5.992, 12.092], [8.825, 9.067, 17.994], [3.226, 4.268, 12.457], [5.347, 1.956, 15.358], [7.666, 8.335, 17.17], [2.275, 5.274, 18.72], [0.259, 6.571, 15.848]]}, "structure_after_r2SCAN": {"cell_angstrom": [10.5, 10.5, 28.0], "elements": "Si Si O O O Si O Si Si O O Si O O Si O O O O O O Si O O Si Si Si Si O O O Si O O O O Si O Si O O O O O Si O O O Si O O Si O Si O O Si O O O Si O Si O O O O O Si O Si O Hf O Hf O O O O O O O O O Hf Hf Hf Hf O O O O O O O Hf Hf Hf O O O O O Hf Hf O O O O Hf O Hf O O O Hf O Hf Hf O Hf O O Hf O O O O Hf Hf Hf O Hf O O O O O Hf O Hf O O O O Be Be Mg Be O O Be O Mg Be O O O O Be", "tags": "1101001110111000010010110100001001100010000000110111110001011111001110111111111111212121212221121122212222212222121221221212122121211121211112221111111111111111", "positions_angstrom": [[9.432, 2.74, 12.556], [5.788, 7.563, 9.681], [6.332, 1.3, 5.397], [5.796, 0.733, 12.609], [5.314, 8.679, 8.604], [4.929, 1.329, 6.251], [6.92, 0.402, 10.253], [7.474, 4.117, 10.695], [10.162, 6.783, 12.739], [9.841, 3.925, 7.124], [6.457, 2.868, 11.059], [8.516, 0.063, 13.432], [0.274, 2.303, 11.774], [1.359, 10.039, 5.644], [8.41, 9.022, 7.591], [3.289, 8.158, 5.824], [5.456, 6.79, 6.62], [8.708, 3.922, 11.784], [3.045, 9.826, 7.837], [9.927, 9.384, 7.162], [4.516, 6.591, 10.202], [8.284, 3.799, 7.586], [1.6, 0.702, 10.256], [0.638, 8.084, 12.733], [10.483, 0.13, 6.289], [2.199, 5.597, 11.848], [7.74, 1.018, 6.171], [6.879, 6.454, 7.315], [4.402, 2.863, 6.331], [0.426, 1.409, 7.159], [9.461, 0.994, 9.915], [3.821, 6.833, 6.603], [3.861, 0.31, 5.56], [5.175, 9.74, 14.749], [8.256, 1.418, 12.413], [8.003, 7.577, 6.986], [0.567, 2.962, 7.55], [3.082, 6.84, 8.081], [0.333, 1.7, 10.2], [7.867, 2.301, 7.158], [8.279, 9.181, 9.183], [9.19, 0.723, 5.418], [6.716, 6.516, 8.934], [3.444, 5.372, 5.976], [4.472, 10.071, 8.61], [1.948, 3.514, 6.976], [6.405, 8.161, 11.021], [4.109, 0.052, 10.128], [2.856, 9.693, 6.206], [9.778, 2.808, 14.129], [3.149, 1.767, 12.089], [3.433, 5.805, 9.234], [6.646, 5.353, 11.204], [5.887, 0.602, 14.201], [8.104, 3.951, 9.178], [0.556, 2.949, 9.168], [3.469, 4.04, 6.926], [8.883, 7.03, 11.768], [7.447, 10.14, 6.953], [6.561, 7.043, 13.256], [6.732, 1.356, 11.444], [2.705, 9.63, 12.115], [2.222, 8.362, 12.973], [2.948, 6.966, 12.412], [3.98, 4.497, 8.431], [5.157, 0.792, 7.784], [2.206, 5.522, 10.23], [9.585, 6.474, 14.202], [2.918, 0.465, 11.169], [7.414, 4.981, 6.89], [7.503, 7.801, 12.125], [0.659, 5.54, 12.318], [7.559, 6.302, 18.002], [8.044, 5.414, 16.155], [7.358, 1.286, 17.997], [2.766, 0.553, 14.646], [8.834, -0.177, 17.712], [5.884, 5.13, 17.796], [4.94, 7.036, 16.027], [9.136, 7.717, 18.458], [5.529, 7.673, 18.439], [7.426, 2.699, 16.506], [2.129, 9.333, 22.083], [0.352, 2.425, 16.432], [2.127, 2.649, 20.558], [2.092, 3.66, 16.74], [5.626, 7.898, 20.563], [0.844, 1.273, 14.676], [3.877, 6.494, 20.077], [9.218, 5.066, 18.269], [9.129, 9.329, 22.088], [7.377, 9.016, 20.271], [2.126, 1.273, 22.03], [7.991, 9.222, 12.762], [10.063, 0.092, 13.724], [3.879, -0.016, 21.655], [0.515, 6.302, 18.0], [9.185, 3.752, 16.678], [2.128, 6.523, 22.033], [0.378, 9.016, 20.268], [0.38, 6.495, 20.076], [9.166, 2.385, 18.386], [0.377, 3.766, 20.265], [5.627, 2.65, 20.558], [7.378, -0.018, 21.656], [2.125, 4.081, 22.084], [7.376, 6.496, 20.077], [0.306, 7.495, 16.411], [3.876, 1.245, 20.074], [7.378, 5.233, 21.656], [0.38, 1.244, 20.072], [9.128, 2.649, 20.557], [5.784, -0.009, 17.829], [5.629, 4.077, 22.087], [3.635, 2.17, 16.585], [3.877, 5.233, 21.659], [7.379, 1.245, 20.073], [5.541, 8.868, 16.68], [0.378, 5.232, 21.656], [9.128, 6.52, 22.031], [0.301, 0.912, 17.928], [3.878, 3.767, 20.27], [2.274, 7.532, 18.26], [9.128, 7.899, 20.562], [1.927, -0.186, 18.402], [3.881, 9.019, 20.266], [9.128, 1.269, 22.026], [0.392, 4.999, 16.212], [2.129, 7.899, 20.561], [3.641, 0.749, 18.049], [0.378, -0.016, 21.654], [2.391, 2.946, 14.478], [3.99, 6.199, 17.88], [2.024, 2.355, 18.403], [5.627, 9.327, 22.092], [5.613, 2.447, 18.392], [9.128, 4.079, 22.085], [3.785, 4.711, 16.469], [5.424, 3.448, 16.428], [5.842, 4.571, 14.769], [6.59, 6.276, 15.044], [5.629, 1.267, 22.025], [7.378, 3.767, 20.268], [5.625, 6.518, 22.033], [3.634, 9.606, 16.693], [3.524, 1.849, 14.962], [3.491, 9.731, 14.967], [1.755, 8.862, 16.654], [8.302, 10.553, 9.74], [2.592, 8.512, 14.543], [7.469, 0.42, 14.654], [2.902, 3.031, 12.889], [0.649, -0.022, 16.187], [5.025, 5.732, 12.082], [8.68, 8.798, 17.408], [3.256, 4.49, 12.394], [5.19, 1.909, 14.848], [7.48, 8.026, 16.589], [2.11, 5.044, 18.215], [-0.086, 6.374, 15.44]]}, "run_times": ["melt and quench of 2 cells with the learned potential PET-MAD, 64 runs (160 atoms): 1,995 to 9,053 s each on 4 vCPUs (AMD EPYC, Intel Xeon).", "r²SCAN relaxation, 128 runs (160 atoms): 138 to 1,126 s each on 16 vCPUs (AMD EPYC, Intel Xeon).", "HSE06 single point, 4 runs (160 atoms): 583 to 738 s each on 16 vCPUs (Intel Xeon)."]}